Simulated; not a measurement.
{"material": "amorphous Al₅₅Ba₃₅B₁₀ oxide", "nominal_atomic_percent": {"Al": 23.66, "B": 4.3, "Ba": 15.05, "O": 56.99}, "how_its_cells_were_made": "The learned potential PET-MAD-S 1.6 cooled 6 melts of about 100 atoms (starting temperature 4000 to 4400 K) at 110 to 120 K/ps, with its pressure corrected to DFT's, to 45% of their starting temperature, and then to 300 K in a few ps. VASP, in r²SCAN+rVV10 without spin, then relaxed each glass's atoms and volume at 0 K. Springs kept the hot anions from pairing. So fast a quench leaves more disorder than a real glass has, and the composition may really crystallise or unmix.", "cell": "Number 4 of 6. One cell's values scatter about the glass's.", "atoms_in_the_cell": {"Al": 24, "B": 4, "Ba": 15, "O": 57}, "structure": {"method": "A learned potential's quench, last relaxed in r²SCAN+rVV10 by our DFT code.", "cubic_cell_side_angstrom": 11.595, "positions_angstrom": {"Al": [[4.17, 0.27, 4.17], [3.3, 0.54, 1.0], [7.28, 3.31, 2.54], [2.98, 5.59, 3.45], [0.45, 2.21, 7.72], [1.67, 11.37, 6.47], [9.5, 0.46, 8.3], [6.35, 9.55, 9.38], [5.35, 0.61, 10.04], [3.94, 5.72, 6.89], [11.48, 6.62, 11.24], [8.27, 0.39, 11.11], [7.5, 5.49, 3.95], [6.51, 3.13, 11.22], [4.19, 3.58, 1.41], [1.21, 6.8, 5.27], [9.96, 10.55, 1.92], [11.09, 7.8, 2.84], [0.21, 0.82, 3.73], [6.69, 0.05, 7.49], [4.9, 3.59, 4.39], [2.57, 5.99, 0.37], [10.14, 5.76, 5.06], [0.69, 3.64, 4.96]], "B": [[8.69, 0.76, 3.29], [5.27, 7.26, 3.1], [6.76, 11.39, 4.62], [0.79, 11.17, 1.16]], "Ba": [[3.79, 2.26, 7.06], [8.52, 2.72, 5.96], [2.58, 3.08, 10.24], [9.89, 9.38, 10.15], [6.09, 10.33, 1.54], [10.82, 9.49, 5.82], [2.62, 8.73, 2.08], [7.93, 6.55, 0.55], [0.93, 5.69, 8.34], [5.01, 6.49, 9.93], [9.53, 3.4, 9.98], [11.25, 4.53, 2.0], [7.6, 7.48, 7.27], [4.12, 9.1, 6.58], [2.24, 9.57, 9.8]], "O": [[3.82, 11.4, 2.51], [0.05, 7.65, 9.85], [1.27, 3.19, 6.5], [5.3, 2.35, 10.26], [3.89, 4.81, 0.21], [4.31, 4.46, 5.73], [5.95, 3.21, 1.39], [10.39, 1.72, 7.46], [5.16, 0.4, 8.3], [1.54, 5.18, 4.47], [6.83, 11.12, 10.33], [5.26, 8.02, 1.98], [6.47, 6.81, 3.62], [5.61, 10.74, 4.31], [4.39, 11.57, 11.35], [7.89, 1.17, 8.07], [0.33, 3.26, 9.11], [7.84, 2.01, 11.56], [9.73, 10.4, 7.85], [0.37, 0.12, 5.3], [3.17, 11.51, 5.54], [8.23, 4.78, 2.45], [4.68, 9.1, 9.31], [10.59, 4.09, 5.08], [9.65, 0.51, 10.07], [11.48, 7.51, 1.17], [8.41, 5.7, 5.44], [8.59, 10.88, 0.88], [1.15, 5.33, 11.17], [3.15, 2.26, 1.07], [10.02, 0.42, 3.09], [0.61, 2.5, 3.63], [10.25, 6.41, 3.46], [6.77, 9.9, 7.67], [5.31, 6.77, 7.24], [2.96, 7.55, 11.35], [11.23, 10.61, 0.7], [4.71, 1.89, 4.47], [1.6, 9.74, 7.08], [1.86, 11.31, 0.34], [7.81, 11.35, 3.66], [8.28, 2.03, 3.15], [0.93, 11.44, 2.49], [6.6, 3.91, 4.12], [10.07, 9.22, 2.99], [7.1, 4.67, 10.68], [2.11, 6.0, 2.03], [3.98, 4.21, 3.03], [6.98, 0.45, 5.77], [10.05, 5.58, 11.3], [1.64, 0.91, 7.85], [3.43, 4.91, 8.38], [11.23, 6.68, 6.11], [7.39, 8.23, 9.93], [0.91, 7.97, 3.98], [4.06, 6.96, 3.76], [2.57, 6.79, 6.38]]}}, "density": {"method": "The volume that VASP's r²SCAN+rVV10 gave after the learned potential's quench.", "known_error": "It was 4% from the measured density (root mean square) in 45 oxide glasses and dense films.", "g_per_cm3": 3.9}, "thermal_conductivity": {"method": "Calculated by the harmonic theory of Allen and Feldman, in r²SCAN+rVV10 without spin, by our plane-wave PAW DFT code. That relaxed the cell's atoms again at its volume, to 0.003 eV/Å, and found its force constants by perturbation theory, at 500 eV and Γ. They were interpolated to 4×4×4 wavevectors, with the long-ranged forces of the Born charges. A mode's diffusivity sums its couplings to the others by the heat flux, and we gave that sum's delta function a Gaussian's standard deviation of 1.2 meV, which is four spacings of the lower half of the modes. The modes have Bose–Einstein statistics, and the structure is frozen at every temperature. Anharmonicity, the long free paths of sound waves, any electrons' heat and a film's interfaces are left out.", "known_error": "It usually reads low, and it failed its check on films. For about 55 bulk oxide glasses at room temperature, it gave a median 0.8 of the measured value, and 0.65 to 1.1 for eight in ten. About a quarter of those were measured as diffusivities, which we multiplied by our own heat capacities. For 19 oxide and nitride films the median was 0.8 too, but that range was 0.5 to 1.6, and it predicted the changes between one laboratory's films no better than assuming none. In–Zn and In–Ga–Zn oxides read 0.45 to 0.75, and no oxide of Hf or Zr could be checked. Other temperatures are nearly unchecked, and the cold values can be much lower still, as Si₃N₄'s was at 100 K.", "at_300_k_w_per_m_k": 0.599, "along_x_y_and_z_at_300_k_w_per_m_k": [0.675, 0.543, 0.578], "by_temperature_w_per_m_k": {"100 K": 0.314, "150 K": 0.425, "200 K": 0.504, "250 K": 0.559, "300 K": 0.599, "400 K": 0.649, "500 K": 0.678, "600 K": 0.696}}, "dielectric_response": {"method": "Perturbation theory in r²SCAN+rVV10 by our DFT code, on a shifted 2×2×2 mesh, with the ions' part from the harmonic modes at Γ. One soft mode can dominate that part in a cell.", "known_error": "These weren't themselves checked against measurements. In 356 oxide cells both constants were a median 2% above those of a method in VASP, whose static constant erred by about 25% against measured oxides. That one was 1.6 to 1.8 times too high for five of nine films with much La or Zr, and only 0.4 to 0.6 of the four highest measured constants, those of Nb₂O₅, SrTa₂O₆, LaLuO₃ and a bismuth borate.", "electronic_dielectric_constant": 2.85, "static_dielectric_constant": 9.48, "mean_born_charges_e": {"Al": 2.53, "B": 2.14, "Ba": 2.57, "O": -1.89}}, "run_times": ["r²SCAN+rVV10 relaxation, perturbation theory with a field and Allen–Feldman sums in our DFT code (100 atoms): 572 s on 16 vCPUs (AMD EPYC)."]}